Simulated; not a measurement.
{"formula": "In2AsP", "space_group": "R3m", "property": "point defect", "of": {"defect": "P vacancy"}, "method": {"name": "r²SCAN+rVV10 supercell at one k-point, searched from several starting structures in PBEsol, corrected for its size, and set against HSE06's band edges", "program": "VASP 6.6.1, with our DFT code for the band edges and the permittivity, and pydefect 0.10.1 for the correction", "known_error": "Seven anion vacancies' levels were 0.6 eV from measured ones on average; formation energies were 0.5 eV off for Schottky and Frenkel pairs, nearly all in halides, and a like calculation of neutral oxygen vacancies was 0.8 eV off."}, "caution": "Some of these results are doubtful; see the notes after them.", "structure": {"cell": {"a": 4.23, "c": 20.728}, "sites": [["In", "3a", 0, 0, 0], ["In", "3a", 0, 0, 0.4955], ["As", "3a", 0, 0, 0.6224], ["P", "3a", 0, 0, 0.1231]], "relaxed_in": "r²SCAN+rVV10", "starting_structure": "a calculated one from the Alexandria database"}, "values": {"host_band_gap_eV": 0.83, "stable_charges": [1, 0, -1], "transition_levels": [{"charges": "+1/0", "above_valence_band_eV": 0.54, "below_conduction_band_eV": 0.29}, {"charges": "0/-1", "above_valence_band_eV": 0.63, "below_conduction_band_eV": 0.2}], "formation_energy_with_fermi_level_at_valence_band_top_eV": {"+1": 1.41, "0": 1.95, "-1": 2.58, "-2": 3.73, "-3": 4.96}, "formation_energy_with_fermi_level_in_mid_gap_eV": 1.83, "growth_for_these_energies": {"favours_the_defect": "most", "chemical_potentials_from_elements_at_0_K_eV": {"P": -0.7}, "in_equilibrium_with": ["the phases into which the crystal would decompose, in its place", "elemental In", "solid InAs from the Materials Project"]}, "opposite_growth": {"chemical_potentials_from_elements_at_0_K_eV": {"P": 0.0}, "in_equilibrium_with": ["the phases into which the crystal would decompose, in its place", "elemental P"], "adds_to_formation_energy_eV": 0.71}, "unpaired_electrons": {"+1": 0, "0": 1, "-1": 0}, "capture_of_a_carrier": {"charge_before": 0, "captures": "hole", "zero_phonon_line_eV": 0.54, "relaxation_energy_eV": 0.35, "mean_phonon_energy_meV": 13, "huang_rhys_factor": 27.2, "classical_barrier_to_nonradiative_capture_eV": 0.03, "emission_peak_if_radiative_eV": null, "emission_width_at_300_K_eV": null}}, "ground_state": {"method": "r²SCAN+rVV10", "program": "our DFT code", "energy_above_hull_meV_per_atom": 6, "magnetic_order": "none"}, "notes_on_the_results": {"notes": ["Charges from +3 to −3 were calculated, in a supercell of 48 atoms whose images lie 11.2 Å apart. There, at one mean-value k-point, away from Γ, VASP relaxed 19 defect structures with PBEsol, and then, with r²SCAN+rVV10, the best at each charge that the defect held. A relaxation stops, often at its first step in the second functional, once it is predicted to gain under 4 meV more in the first or 8 meV in the second, and that gain is counted. One that runs out of steps may have up to 50 meV left. The size correction (after Kumagai and Oba) uses a static permittivity of 13.9 to 14.0 by axis. Across a direct gap of only 0.54 eV that permittivity may be too large, and so the correction too small.", "Aligned by the mean electrostatic potential, HSE06's valence-band top lies 0.18 eV below r²SCAN+rVV10's, and its conduction-band bottom 0.14 eV above r²SCAN+rVV10's, whose gap is 0.51 eV with the supercell's settings. Unless it is said below, a deep level stays put while those edges move, so its depth changes by that edge's shift.", "At a charge of +1, its 4 nearest In (at first 2.57 Å away) move by up to 0.4 Å outwards and 0.6 Å inwards. At a charge of 0, with one unpaired electron and 45% of the atoms' spin on two In, its 4 nearest In (at first 2.57 Å away) move by up to 0.2 Å outwards and 0.8 Å inwards. At a charge of −1, its 4 nearest In (at first 2.57 Å away) move by 0.2 to 0.6 Å inwards.", "At a charge of −3 it or the atoms near it can rearrange, but the best such structure that was found misses being stable by 0.72 eV where it comes nearest: one In atom nearby moves 1.5 Å towards the site, and then has 3 In at 2.85 Å and 3 As at 3.02 to 3.06 Å.", "These energies put the crystal 6 meV per atom above its competing phases of other formulas, which is within the functional's error, so it is taken as level with them, which narrows the chemical potentials' range or fixes them.", "At a charge of 0 the defect can capture a hole from the valence-band top, which frees 0.54 eV. The atoms then move, by 12.4 amu^½ Å in mass-weighted distance, and give 0.35 eV to phonons, so the emission peaks at 0.19 eV. Of that relaxation, 0.03 eV is the correction for the cell's size, mostly for the ions' polarisation beyond it. The motion and its forces are only those within the cell. By the forces that set off that motion, the phonons' mean energy is 13 meV, and so the Huang–Rhys factor is 27. That makes the band 0.16 eV wide at half its height in the cold, and 0.32 eV at 300 K. The two states' parabolas cross 0.03 eV up, which is the classical barrier to capture without light. Any error in HSE06's gap passes into these energies. Stiff modes rule the phonons' mean energy, so the Huang–Rhys factor is a lower bound. By these energies so much of what the capture frees goes to phonons that it would hardly give light, so its peak and width are only for information. In our tests in GaN, this method's emission peaks were 0.15 to 0.9 eV too low.", "Not every starting structure settled in the search for a distortion that traps an electron at a charge of +1, so a lower state at a charge of 0 may have been missed.", "The charge 0 is stable by only 0.05 eV, which is within this method's error, so it may not be stable at all. Only the nearest neighbours are listed, so longer bonds may be left out.", "Another form of this crystal is 4 meV per atom lower, so this one may be unstable to a distortion that this supercell can't hold.", "The remaining notes are on the crystal's structure and ground state.", "At its size, the gap in r²SCAN+rVV10 is typically 20 to 40% too narrow, by our tests, and can be under half the real one."]}, "run_times": {"this_property": ["Our DFT code, r²SCAN single point, 2 runs (4 atoms): 6 s (108 k-points) and 7 s (392 k-points) on 4 vCPUs (AMD EPYC).", "Our DFT code, r²SCAN single point with band energies, 5 runs (4 atoms): from 6 s (242 k-points, bands at 19 k-points) to 13 s (242 k-points, bands at 150 k-points) on 4 vCPUs (AMD EPYC), summing to 38 s.", "Our DFT code, HSE06 single point with band energies (4 atoms, 196 k-points, bands at 2 k-points): 26 s on 16 vCPUs (AMD EPYC).", "Our DFT code, r²SCAN DFPT Γ-point phonons, permittivity and Born charges with their ground state (4 atoms, 392 k-points, further k-points of its own for the field's response): 47 s on 16 vCPUs (AMD EPYC).", "pydefect, finite-size charge corrections, 22 runs: 2 to 3 s each on 4 vCPUs, summing to 54 s.", "Its runs, timed or not, include those on the perfect crystal, and any on an element, but not those behind its hull of competing phases."]}}